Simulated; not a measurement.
{"formula": "Ca4TaN4", "space_group": "P-1", "property": "dielectric response", "method": {"name": "PBEsol perturbation theory, at 0 K", "program": "dft", "known_error": "In our tests of PBEsol on magnetic insulators, nearly all with a U, the electronic permittivity was typically 17% above the measured one (17 crystals, whose mean errors ran from 5 to 40%), and the static one typically 15% off, mostly too high, and at worst by about 43% (19, many measured at room temperature)."}, "notes": ["The values leave out spin–orbit coupling.", "The remaining notes are on the crystal's structure and ground state.", "r²SCAN can choose the wrong magnetic order, or give one to a crystal that really has none."], "caution": "The crystal's structure or ground state is in some doubt; see the notes after the results.", "values": {"static_permittivity": null, "electronic_permittivity": null, "ionic_permittivity": null, "refractive_index": null, "principal_refractive_indices": null, "birefringence": null, "reflectance_below_the_gap": null, "electronic_polarisability_Å3_per_formula_unit": null, "static_permittivity_tensor": null, "electronic_permittivity_tensor": null, "born_charges_e": null, "infrared_active_frequencies_cm-1": null, "permittivity_that_each_adds": null, "other_optical_frequencies_cm-1": null, "highest_polar_longitudinal_frequency_cm-1": null}, "structure": {"cell": {"a": 6.036, "b": 6.044, "c": 9.164, "alpha": 72.17, "beta": 82.17, "gamma": 69.2}, "sites": [["Ca", "2i", 0.2401, 0.4537, 0.1017], ["Ca", "2i", 0.2565, 0.8832, 0.3044], ["Ca", "2i", 0.2377, 0.2637, 0.5125], ["Ca", "2i", 0.2554, 0.0336, 0.9198], ["Ta", "2i", 0.2809, 0.6512, 0.7386], ["N", "2i", 0.0256, 0.7872, 0.8766], ["N", "2i", 0.166, 0.6602, 0.5489], ["N", "2i", 0.4728, 0.3278, 0.8709], ["N", "2i", 0.4817, 0.8631, 0.7017]], "relaxed_in": "r²SCAN", "starting_structure": "a calculated one from the Open Quantum Materials Database"}, "ground_state": {"method": "r²SCAN", "program": "dft", "energy_above_hull_meV_per_atom": 0, "magnetic_order": "ferromagnetic", "kind_of_order_is_decided_in_this_method": false}, "notes_on_the_results": {"notes": ["No permittivity is given. In r²SCAN the gap is under 0.3 eV, so the crystal was relaxed again in PBEsol. These results are for that crystal, and the structure that is given is the one from which it began. The new cell is 2.0% smaller. In PBEsol the crystal has no gap, so it screens a steady field completely.", "The remaining notes are on the crystal's structure and ground state.", "The magnetic order is undecided, since a rougher run with opposed spins, which are slight within the atomic spheres, ended near or below parallel spins and wasn't followed up.", "In r²SCAN, a gap as narrow as this crystal's is often half the real one, or less."]}, "run_times": {"this_property": ["PBEsol single point (18 atoms, 32 k-points, spin-polarised): 25 s on 4 vCPUs (AMD EPYC).", "PBEsol single point (18 atoms, 360 k-points, spin-polarised): 40 s on 16 vCPUs (AMD EPYC).", "PBEsol relaxation (18 atoms, 140 k-points, spin-polarised, 6 steps): 39 s on 16 vCPUs (AMD EPYC).", "PBEsol single point with band energies, 5 runs (18 atoms, 360 k-points, spin-polarised): from 36 s (bands at 15 k-points) to 53 s (bands at 445 k-points) on 16 vCPUs (AMD EPYC), summing to 3.5 min.", "Together these used 78 vCPU-minutes."]}}